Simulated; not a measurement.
{"formula": "C3H12Li2N6O7S", "space_group": "C2/c", "property": "orbital make-up of the electronic states", "method": {"name": "r²SCAN+rVV10, with Löwdin's projections of the states", "program": "our DFT code", "known_error": "In our tests on 61 crystals, our DFT code and VASP agreed within 0.05 eV on a centre and 1 point on a share nine times in ten, but another choice of orbitals often changes a share by 10 to 60% of itself, and typically moves a centre by 0.1 eV, or by 0.3 for an early metal's d and 0.7 for a metal's p."}, "notes": ["Our DFT code projects the states on free atoms' orbitals, made orthogonal by Löwdin's method, and our own script averages over energy, so counts and shares are approximate.", "A shell's centre is the mean energy of the middle 80% of its filled states, over all its element's atoms, and its marks are the means around their 10% and 90% points. Its count includes its share of the bonds, so a formally empty shell has one too.", "What a shell has below the lowest energy that is counted, as in the 2s bands of N, O and F, is left out, so its count can be short.", "Energies are from the valence-band top, and states are counted down to −12 eV. A shell may have gaps between its marks, so its centre is a mean and needn't be a level. Weight in a distant band can pull a mark far out, and the centre too.", "The shares of the highest filled and the lowest empty state are means over any states that are degenerate with them. Those within 0.3 eV can differ, since a flatter band nearby can outweigh that state.", "The rest of the states lies in shells that aren't named, such as most elements' outer s, or in no orbital, as between the atoms. At the lowest empty state it is so large that the named shells are a poor description. Most metals' empty p shells aren't projected on, so their neighbours' counts and shares take in part of that weight.", "The remaining notes are on the crystal's structure and ground state.", "The gap in r²SCAN+rVV10 is typically 20 to 30% too narrow, by our tests."], "values": {"filled_shells": {"C 2p": {"electrons_per_atom": 1.6, "centre_eV": -5.71, "lower_mark_eV": -8.1, "upper_mark_eV": -4.5}, "O 2p": {"electrons_per_atom": 4.9, "centre_eV": -2.61, "lower_mark_eV": -6.5, "upper_mark_eV": -0.4}, "N 2p": {"electrons_per_atom": 4.2, "centre_eV": -4.64, "lower_mark_eV": -8.9, "upper_mark_eV": -0.3}, "H 1s": {"electrons_per_atom": 0.5, "centre_eV": -7.13, "lower_mark_eV": -9.6, "upper_mark_eV": -4.8}, "S 3p": {"electrons_per_atom": 1.2, "centre_eV": -5.89, "lower_mark_eV": -6.3, "upper_mark_eV": -4.1}}, "shares_within_0.3_eV_of_the_valence_band_top_percent": {"O 2p": 50, "N 2p": 48, "the rest": 1}, "shares_within_0.3_eV_of_the_conduction_band_bottom_percent": {"C 2p": 39, "N 2p": 16, "O 2p": 13, "H 1s": 10, "the rest": 22}, "shares_of_the_highest_filled_state_percent": {"N 2p": 92, "O 2p": 6, "the rest": 2}, "shares_of_the_lowest_empty_state_percent": {"H 1s": 29, "N 2p": 2, "C 2p": 1, "O 2p": 1, "the rest": 68}}, "structure": {"cell": {"a": 17.01, "b": 9.178, "c": 7.678, "beta": 112.79}, "sites": [["Li", "8f", 0.0707, 0.1923, 0.1695], ["C", "4e", 0, 0.4586, 0.25], ["C", "8f", 0.2455, 0.3312, 0.2362], ["O", "4e", 0, 0.3219, 0.25], ["O", "8f", 0.0042, 0.1755, 0.9093], ["O", "8f", 0.0771, 0.0121, 0.3059], ["O", "8f", 0.176, 0.2907, 0.243], ["N", "8f", 0.0639, 0.4646, 0.7306], ["N", "8f", 0.1796, 0.209, 0.6285], ["N", "8f", 0.247, 0.4159, 0.0949], ["H", "8f", 0.0522, 0.3593, 0.6865], ["H", "8f", 0.1043, 0.4753, 0.1912], ["H", "8f", 0.1248, 0.1588, 0.617], ["H", "8f", 0.1816, 0.2478, 0.5066], ["H", "8f", 0.1915, 0.433, 0.9839], ["H", "8f", 0.1967, 0.0496, 0.9073], ["S", "4e", 0, 0.9194, 0.25]], "relaxed_in": "r²SCAN+rVV10", "starting_structure": "a calculated one from the Materials Project"}, "ground_state": {"method": "r²SCAN+rVV10", "program": "our DFT code", "energy_above_hull_meV_per_atom": 2, "magnetic_order": "none"}, "run_times": {"this_property": ["Our DFT code, r²SCAN+rVV10 single point with density of states (62 atoms, 4×4×4 k-mesh, 392-point k-mesh for the density of states): 93 s on 16 vCPUs (AMD EPYC)."]}}